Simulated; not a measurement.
{"material": "amorphous SiO₂/largely crystalline HfO₂ with an oxide layer of 50% Sr and 50% Ti", "family": "dipole layers between amorphous silica and largely crystalline hafnia", "design": {"dopant": "Sr", "codopant": "Ti", "share": 50}, "added_cations_1e14_per_cm2": {"Sr": 3.63, "Ti": 3.63}, "method": "Learned potentials made this structure. NEP89 quenched the two films, and PET-MAD relaxed them, and then, with every mass set to 25 u, melted the middle of the stack at 5000 K, held it at 3200 K for 4.5 ps, cooled it to 1400 K in 9 ps and then to 100 K, and relaxed it. r²SCAN at 500 eV (PAW, Γ point, dipole correction) then relaxed it for up to 12 steps, towards 0.12 eV/Å. Atoms tagged 0 stayed where the potentials put them, and those tagged 2 moved as one body. The undoped stacks' and crystalline oxides' values were calculated beforehand in the DFT code, with the same PAW files. A threshold shift is the vacuum step of a blank, which is the same stack with a layer of HfO₂, less this stack's.", "check_against_measurements": "This method missed its check: for six elements, differences between mean shifts were 0.32 V off, where 0.25 was allowed and predicting no change gives 0.44. That supports a large change's direction, and not its size. The other quantities are unchecked. Measured with Sr alone, in other stacks: the most negative of five caps of unknown dose (Kirsch et al., Applied Physics Letters, 2008), whose shifts were 0.25 to 0.6 V in size (Sivasubramani et al., VLSI Symposium 2007). Measured with Ti alone, in other stacks: about +0.25 V for 1 nm of its oxide (Maeng et al., Applied Physics Letters 96, 082905, 2010).", "limits": "There is no silicon channel, gate metal or fixed charge, and the layer was put at the interface by hand. The potentials have no explicit long-range electrostatics. PET-MAD's energies favour large dipoles more than r²SCAN's do, so it probably exaggerates differences between layers. The slab's free faces can set its gap. The melt's height is fixed by an assumed volume for each oxide, which the added thickness mostly repeats.", "note": "This is one small glass. Its step scatters from glass to glass by 0.6 to 1.2 V, depending on the layer, so only the mean of many is a prediction. A state's shares are as the DFT code divides it among the atoms, and another division would give other shares.", "zero_of_the_shifts": "The blank only adds HfO₂ to HfO₂, which should shift nothing, yet its vacuum step lies 0.26 ± 0.05 V from that of the stack with no layer, for an unknown cause. So the zero of these shifts is unsure by about that much, and those from the blank were mostly more negative than the measured ones.", "threshold_shift_of_all_cells_V": {"mean": -0.597, "standard_error": 0.075, "cells": 128, "mean_from_the_stack_with_no_layer": -0.332}, "r2SCAN": {"vacuum_step_hafnia_less_silica_eV": 0.164, "slab_gap_eV": 3.319, "highest_filled_state_shares": {"O": 0.95, "Si": 0.0, "Hf": 0.05, "Ti": 0.0, "Sr": 0.0}, "lowest_empty_state_shares": {"O": 0.2, "Si": 0.0, "Hf": 0.02, "Ti": 0.77, "Sr": 0.0}, "threshold_shift_V": -1.752, "largest_force_left_eV_per_angstrom": 0.106, "dopants": {"Sr": {"effective_coordination_number": 4.64, "oxygen_bond_angstrom": 2.513, "share_of_its_oxygens_on_Si": 0.44, "share_of_its_oxygens_on_Hf": 0.44}, "Ti": {"effective_coordination_number": 4.22, "oxygen_bond_angstrom": 1.865, "share_of_its_oxygens_on_Si": 0.27, "share_of_its_oxygens_on_Hf": 0.6}}, "Si_O_Si_bridges": 44, "oxygens_on_one_Si": 8, "O_O_bonds": 0}, "structure_from_the_learned_potentials": {"cell_angstrom": [10.5, 10.5, 29.0], "elements": "O Si O O Si O O O O O O O Si Si O O Si Si O O Si O O O O O O Si Si O Si Si O Si Si Si O Si O O O Si Si O O O O O Si Si O O Si Si O O O O O O Si O O O O Si O O O O Si O O O O Hf O O Hf O O O O O O O Hf O O O O O O Hf O O O O Hf O O O Hf Hf O O Hf Hf O O O O O O O O Hf O Hf O Hf Hf O Hf O Hf O Hf O Hf Hf O Hf O O Hf O Hf Hf O O Hf O Hf O O Ti O O Ti O Sr Ti Sr O Ti O O O Sr O O O Sr", "tags": "11101010001001110000010010011111101100010101111100010010000101001011001012222211221111222121212211221211112221111112122212222121211121212221121111111111111111111111", "positions_angstrom": [[2.147, 5.441, 10.077], [4.0, 9.48, 14.974], [10.321, 1.628, 10.778], [10.174, 3.996, 5.287], [6.18, 1.97, 11.757], [6.128, 1.006, 5.765], [5.715, 1.688, 10.233], [4.032, 7.667, 8.388], [0.287, 7.834, 7.603], [8.171, 8.088, 7.952], [5.554, 0.637, 12.457], [9.475, 1.37, 5.678], [5.433, 10.312, 6.659], [2.919, 4.138, 9.517], [9.96, 8.619, 9.905], [8.758, 10.171, 11.637], [9.619, 8.668, 8.352], [2.504, 10.096, 6.921], [2.319, 4.42, 5.665], [2.261, 8.677, 6.118], [0.765, 8.012, 6.058], [6.889, 7.108, 9.988], [1.303, 0.606, 6.548], [10.314, 9.224, 5.448], [8.614, 7.616, 11.927], [5.412, 8.695, 6.342], [7.575, 3.194, 5.589], [2.49, 6.412, 11.36], [5.01, 9.62, 12.067], [4.231, 3.853, 10.394], [7.039, 7.227, 11.61], [8.806, 1.099, 10.924], [9.993, 4.147, 9.921], [4.936, 7.294, 7.084], [4.3, 4.2, 11.996], [0.426, 3.173, 10.801], [6.409, 2.52, 7.891], [6.594, 1.3, 8.952], [6.242, 6.45, 7.531], [1.847, 2.931, 9.964], [8.523, 5.543, 8.511], [9.626, 8.798, 11.471], [10.264, 0.127, 6.332], [8.098, 1.069, 9.474], [1.4, 6.404, 12.522], [3.933, 9.421, 13.282], [5.744, 3.406, 12.347], [6.203, 8.566, 12.113], [9.132, 2.937, 5.995], [0.816, 5.0, 5.919], [6.099, 10.469, 8.142], [2.593, 7.858, 10.586], [6.217, 2.586, 6.266], [9.75, 4.507, 8.384], [10.278, 8.979, 14.87], [9.269, 3.171, 7.599], [0.504, 5.069, 7.517], [4.152, 6.164, 6.208], [0.719, 6.55, 5.355], [4.274, 9.661, 10.578], [3.755, 4.588, 6.438], [3.903, 5.811, 12.012], [2.544, 9.824, 8.513], [3.454, 4.271, 8.002], [0.415, 8.816, 12.384], [7.463, 6.754, 8.524], [0.34, 3.647, 12.296], [7.822, 2.058, 11.841], [3.888, 0.28, 6.518], [4.923, 3.544, 5.94], [3.376, 8.728, 9.475], [9.679, 10.195, 7.795], [1.866, 8.426, 18.157], [2.816, 2.349, 21.693], [0.091, 2.341, 21.888], [4.221, 7.591, 22.183], [2.849, 0.592, 23.644], [8.1, 0.593, 23.644], [10.391, 4.392, 18.467], [3.233, 3.376, 12.844], [0.084, 5.838, 21.892], [8.094, 4.092, 23.659], [2.474, 9.618, 15.524], [5.182, 10.456, 15.455], [1.206, 2.869, 18.836], [3.224, 6.278, 17.301], [9.467, 4.088, 22.184], [2.844, 4.09, 23.654], [0.41, 0.586, 23.703], [6.512, 3.826, 19.788], [2.808, 5.835, 21.696], [1.458, 1.247, 13.959], [8.058, 5.835, 21.698], [7.232, 5.651, 19.63], [8.067, 2.351, 21.698], [0.091, 9.336, 21.884], [7.089, 9.368, 17.447], [3.847, 7.589, 20.091], [1.558, 2.34, 23.276], [8.097, 7.589, 23.649], [9.812, 9.525, 18.224], [5.656, 7.595, 23.713], [5.828, 7.674, 17.503], [0.106, 0.951, 18.544], [3.755, 4.058, 19.973], [1.164, 5.885, 19.064], [4.22, 4.092, 22.183], [6.809, 2.344, 23.28], [5.337, 9.34, 21.891], [1.82, 0.428, 19.332], [9.262, 0.684, 20.088], [9.223, 4.07, 20.119], [7.139, 7.033, 16.102], [4.217, 1.89, 17.845], [9.449, 7.675, 19.979], [0.406, 7.589, 23.708], [8.888, 2.428, 16.029], [5.66, 0.592, 23.706], [9.472, 7.587, 22.18], [5.653, 4.092, 23.712], [8.061, 9.407, 19.346], [4.226, 0.594, 22.179], [2.845, 7.588, 23.651], [6.804, 5.841, 23.283], [5.342, 2.344, 21.89], [7.794, 2.386, 19.688], [5.334, 5.843, 21.897], [3.196, 9.425, 19.505], [2.815, 9.339, 21.695], [3.287, 5.857, 19.281], [8.688, 5.764, 16.043], [6.82, 0.673, 19.227], [1.557, 9.336, 23.276], [7.191, 1.52, 16.494], [8.067, 9.339, 21.696], [3.096, 2.212, 19.429], [0.403, 4.087, 23.71], [9.477, 0.588, 22.178], [6.807, 9.34, 23.278], [4.174, 0.588, 20.135], [9.663, 6.249, 14.258], [1.553, 5.836, 23.28], [5.431, 5.968, 18.586], [5.673, 0.593, 17.423], [8.072, 4.034, 15.133], [8.377, 5.27, 18.048], [0.407, 7.526, 13.879], [4.555, 9.312, 18.03], [6.696, 5.909, 12.355], [2.598, 7.702, 16.422], [0.306, 1.218, 16.583], [8.425, 4.46, 12.774], [0.137, 7.717, 18.537], [7.793, 9.6, 15.114], [4.372, 8.008, 15.67], [0.504, 0.269, 15.005], [10.092, 6.941, 17.088], [10.292, 4.167, 16.439], [9.13, 2.458, 18.132], [2.523, 1.167, 11.988], [6.913, 7.736, 19.353], [1.714, 6.915, 15.072], [9.267, 1.045, 14.616], [1.502, 4.349, 14.271]]}, "structure_after_r2SCAN": {"cell_angstrom": [10.5, 10.5, 29.0], "elements": "O Si O O Si O O O O O O O Si Si O O Si Si O O Si O O O O O O Si Si O Si Si O Si Si Si O Si O O O Si Si O O O O O Si Si O O Si Si O O O O O O Si O O O O Si O O O O Si O O O O Hf O O Hf O O O O O O O Hf O O O O O O Hf O O O O Hf O O O Hf Hf O O Hf Hf O O O O O O O O Hf O Hf O Hf Hf O Hf O Hf O Hf O Hf Hf O Hf O O Hf O Hf Hf O O Hf O Hf O O Ti O O Ti O Sr Ti Sr O Ti O O O Sr O O O Sr", "tags": "11101010001001110000010010011111101100010101111100010010000101001011001012222211221111222121212211221211112221111112122212222121211121212221121111111111111111111111", "positions_angstrom": [[2.186, 5.457, 10.056], [4.061, 9.276, 14.785], [10.337, 1.586, 10.657], [10.174, 3.996, 5.287], [6.23, 1.966, 11.746], [6.128, 1.006, 5.765], [5.73, 1.721, 10.224], [4.032, 7.667, 8.388], [0.287, 7.834, 7.603], [8.171, 8.088, 7.952], [5.562, 0.629, 12.402], [9.475, 1.37, 5.678], [5.433, 10.312, 6.659], [2.957, 4.148, 9.526], [9.995, 8.572, 9.9], [8.808, 10.117, 11.581], [9.619, 8.668, 8.352], [2.504, 10.096, 6.921], [2.319, 4.42, 5.665], [2.261, 8.677, 6.118], [0.765, 8.012, 6.058], [6.887, 7.088, 9.984], [1.303, 0.606, 6.548], [10.314, 9.224, 5.448], [8.647, 7.555, 11.91], [5.412, 8.695, 6.342], [7.575, 3.194, 5.589], [2.54, 6.422, 11.339], [5.066, 9.603, 11.977], [4.273, 3.876, 10.398], [7.066, 7.2, 11.605], [8.84, 1.043, 10.881], [10.028, 4.132, 9.913], [4.936, 7.294, 7.084], [4.4, 4.27, 11.996], [0.466, 3.108, 10.747], [6.409, 2.52, 7.891], [6.594, 1.3, 8.952], [6.242, 6.45, 7.531], [1.899, 2.92, 9.921], [8.523, 5.543, 8.511], [9.677, 8.739, 11.482], [10.264, 0.127, 6.332], [8.093, 1.033, 9.448], [1.447, 6.342, 12.491], [3.935, 9.357, 13.111], [5.824, 3.413, 12.313], [6.273, 8.571, 12.078], [9.132, 2.937, 5.995], [0.816, 5.0, 5.919], [6.099, 10.469, 8.142], [2.611, 7.883, 10.586], [6.217, 2.586, 6.266], [9.75, 4.507, 8.384], [10.294, 8.672, 14.902], [9.269, 3.171, 7.599], [0.504, 5.069, 7.517], [4.152, 6.164, 6.208], [0.719, 6.55, 5.355], [4.368, 9.646, 10.477], [3.755, 4.588, 6.438], [3.988, 5.877, 11.942], [2.544, 9.824, 8.513], [3.454, 4.271, 8.002], [0.416, 8.75, 12.458], [7.463, 6.754, 8.524], [0.43, 3.523, 12.257], [7.87, 2.009, 11.807], [3.888, 0.28, 6.518], [4.923, 3.544, 5.94], [3.388, 8.734, 9.463], [9.679, 10.195, 7.795], [1.899, 8.097, 17.977], [2.948, 1.921, 21.523], [0.222, 1.912, 21.717], [4.352, 7.162, 22.013], [2.98, 0.164, 23.474], [8.231, 0.164, 23.474], [10.514, 3.977, 18.279], [3.344, 3.46, 12.866], [0.216, 5.409, 21.722], [8.226, 3.663, 23.488], [2.537, 9.361, 15.365], [5.224, 10.248, 15.3], [1.303, 2.436, 18.597], [3.697, 6.279, 17.212], [9.598, 3.659, 22.013], [2.976, 3.661, 23.483], [0.541, 0.158, 23.532], [6.658, 3.403, 19.719], [2.939, 5.407, 21.526], [1.533, 1.06, 13.83], [8.189, 5.407, 21.527], [7.36, 5.224, 19.508], [8.198, 1.923, 21.527], [0.222, 8.907, 21.714], [7.057, 8.95, 17.317], [3.969, 7.199, 19.914], [1.689, 1.912, 23.105], [8.228, 7.16, 23.478], [9.823, 9.112, 18.038], [5.787, 7.167, 23.543], [5.768, 7.194, 17.421], [0.181, 0.536, 18.352], [3.839, 3.632, 19.807], [1.373, 5.443, 18.733], [4.352, 3.663, 22.012], [6.94, 1.915, 23.11], [5.468, 8.912, 21.721], [1.871, 0.026, 19.206], [9.37, 0.271, 19.906], [9.385, 3.648, 19.947], [7.092, 6.574, 16.036], [4.28, 1.531, 17.689], [9.556, 7.208, 19.796], [0.537, 7.16, 23.538], [8.934, 2.056, 15.849], [5.792, 0.163, 23.535], [9.604, 7.158, 22.01], [5.784, 3.663, 23.542], [8.083, 9.002, 19.17], [4.357, 0.165, 22.009], [2.976, 7.16, 23.48], [6.936, 5.412, 23.113], [5.473, 1.916, 21.72], [7.929, 1.975, 19.53], [5.465, 5.415, 21.726], [3.25, 9.032, 19.361], [2.946, 8.911, 21.524], [3.454, 5.454, 19.123], [8.657, 5.371, 15.95], [6.909, 0.275, 19.084], [1.688, 8.908, 23.105], [7.296, 1.092, 16.367], [8.198, 8.91, 21.526], [3.162, 1.803, 19.281], [0.534, 3.659, 23.539], [9.608, 0.16, 22.008], [6.938, 8.912, 23.107], [4.268, 0.162, 19.948], [9.701, 5.985, 14.198], [1.684, 5.407, 23.109], [5.552, 5.456, 18.538], [5.719, 0.211, 17.305], [8.121, 3.669, 14.951], [8.442, 4.778, 17.891], [0.441, 7.285, 13.903], [4.53, 8.946, 17.802], [6.71, 5.887, 12.351], [2.749, 7.552, 16.29], [0.33, 0.808, 16.373], [8.487, 4.406, 12.665], [0.174, 7.357, 18.339], [7.817, 9.22, 15.061], [4.45, 7.781, 15.339], [0.508, -0.009, 14.75], [10.056, 6.535, 16.956], [10.356, 3.78, 16.256], [9.239, 2.055, 17.948], [2.731, 1.284, 11.976], [6.97, 7.308, 19.209], [1.743, 6.628, 15.12], [9.305, 0.715, 14.379], [1.533, 4.14, 14.317]]}, "run_times": ["melt and quench of 2 cells with the learned potential PET-MAD, 64 runs (164 atoms): 2,207 to 5,026 s each on 4 vCPUs (AMD EPYC, Intel Xeon).", "r²SCAN relaxation, 128 runs (164 atoms): 118 to 1,129 s each on 16 vCPUs (AMD EPYC, Intel Xeon).", "HSE06 single point, 4 runs (164 atoms): 443 to 894 s each on 16 vCPUs (AMD EPYC, Intel Xeon)."]}